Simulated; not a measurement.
{"title": "A matched pair for the selective deposition of Ru: Ru(tmm)(CO)₃, with Et₂S as the inhibitor, on TiN(100) and on Si₃N₄", "precursor": "Ru(tmm)(CO)₃ [tricarbonyl(trimethylenemethane)ruthenium]", "inhibitor": "Et₂S [diethyl sulfide]", "co-reactant": "H₂ [hydrogen]", "series": ["Selective deposition: Ru(tmm)(CO)₃ [tricarbonyl(trimethylenemethane)ruthenium], after each inhibitor, on two surfaces. The first is bare TiN(100), and the second is amorphous Si₃N₄ with 4.3 NH₂ and 4.3 NH per nm²"], "method": "Plane-wave PAW DFT, on periodic slabs. Learned potentials quenched any glass and proposed the poses and paths, and r²SCAN+rVV10 refined the lowest, so it gives the structures, bond lengths and charges. The other functionals' energies are single points on those structures, with hybrids only where the slab has a gap. A lower pose or path may exist, and only a few sorts of first reaction were searched. On a layer those were up to three sorts at what is left of the surface, and one attack on the inhibitor.", "known_errors": "Such calculations failed our test of whether they predict a measured selectivity. A kinetic rule, which we fixed beforehand, turned their energies into a call of growth on one surface, on the other, or with no selectivity. It was right for 22 of 50 published cases (44%), where always saying “no selectivity” is right for 25. Of the 25 selective cases it got 6 and had 3 backwards, and it called 9 of the other 25 selective. Where all the functionals agreed it was right for 19 of 38. On 24 further cases it got 11, as does that same guess. This tests the slabs, the energies and that rule together, and says nothing of any one energy's accuracy. The simpler comparisons of rates that are given here weren't tested themselves, and neither they nor the methods' agreement should be read as a forecast of whether or where a film grows. Each surface is one small, ideal patch, which is taken to stay as it is. A rate is that of the most reactive site that was found, however scarce, so a face with few such sites can seem as reactive as one with many. Steps, grain boundaries, dirt, later reactions, the precursor's decomposition in the gas and the growth of nuclei are left out, so a ratio of first steps' rates isn't a film's selectivity. This method's transition states missed our check against measurements: r²SCAN+rVV10 put 18 of 19, mostly of small molecules on silicon and metals, lower against the gas than experiments do, and was off by 0.38 eV on average (76% of their mean size, or 3.7 decades in a rate at 250 °C), and rev-vdW-DF2 by 0.30 eV (59%). A second check judged r²SCAN+rVV10's mean errors by pass marks that we fixed beforehand. Its measurements are mostly of small molecules, and its desorptions mostly of weakly bound ones, near 200 K. The 55 free-energy barriers to desorption from metals were 22% off, mostly too high, which passes, but is no better than guessing one value for all (rev-vdW-DF2 was 30% off, mostly too low, and misses). Without Au and Ag r²SCAN+rVV10's error is 32%, which would miss. The 31 on bare oxides and graphite were 18% off, which passes (rev-vdW-DF2 was 29% off, and misses). The 20 prefactors of desorption were 1.5 decades off, mostly too high, which only just passes, but is no better than guessing one value for all. The 16 free-energy barriers to a first reaction on metals were 26% off, mostly too low, which misses (rev-vdW-DF2 was 26% off, mostly too low, and misses). The 14 free-energy barriers to a layer's decomposition on metals were 51% off, mostly too high, which misses, and is no better than guessing one value for all (rev-vdW-DF2 was 50% off, and misses). The worst was four times too high, in a perfect layer that left its fragments no free site, and 3 more layers gave no value. The 10 chances that a precursor reacts at a collision were 4.2 decades off, too high in 8, which misses, and is no better than guessing one value for all (rev-vdW-DF2 was 4.0 decades off, too high in 8, and misses). About half of those references are our estimates from the dose that saturates a face, whereas the calculation is for its best site. The 12 chances that H₂ or CH₄ reacts at a collision with a metal were 1.6 decades off, too high in 12, which passes (rev-vdW-DF2 was 1.0 decades off, too high in 10, and passes). The 43 full layers' densities were 27% off, which misses. On metals the outcome was right for 42 of 43 molecules that react on heating, and 18 of 27 that leave whole, which misses. Another 5 of its slowest cases hadn't ended. No rate was checked for a precursor of Mo, Ru or Hf, on a native oxide, or for any precursor on a layer. The Si₃N₄ slab isn't in its lowest form. The values here count from the slab as it was prepared, unless they say otherwise.", "definitions": "Energies are electronic ones, in eV, with no zero-point term. A binding energy, a top and a reaction energy count from the surface and the molecule apart, and are negative where they lie lower. A reaction's top is its highest saddle, or what stands in for one, and its products may lie higher still. Its barrier is that top above the whole molecule's bound state, as it's given. No barrier was searched between that state and the gas or a path's start, so the desorption barrier is taken as the binding's size. A reaction's values are those of the site where its path was followed, and its product may lie lower at another. A table of the fastest reaction's rates takes each method's own fastest at each temperature. But on a layer each reaction's way in from the gas was followed too, and gives the top where it's the harder step. A layer's loss counts from the intact layer, with any co-reactant apart. It's that of one of the better-held molecules, so a weaker one may go sooner, and the last ones later. A method that has no value for it is given r²SCAN+rVV10's in the fates. Those and the uptakes are a freshly dosed layer's, before any co-reactant. A star marks what is bound to the surface, and ·H a molecule or ligand that has taken up a hydrogen.", "rates": {"about": "Rates are by transition-state theory, from each named method's energies on r²SCAN+rVV10's structures, with a value for each temperature. The spread is the range of the methods' logarithms. rev-vdW-DF2 and optB88-vdW are close kin, so their agreement shows little. Gases are ideal, with their translation, rigid rotation, symmetry number and spin. Calculated vibrations are r²SCAN+rVV10's harmonic ones, of the whole molecule and of the surface's light atoms that it engages. A small imaginary one counts as real, and any under 50 cm⁻¹ is raised to that. Estimated vibrations come from a rule of ours, which turns a gas's rigid motions into soft vibrations and is fitted to calculated ones, so their prefactors are only typical ones. On 919 calculated states, most of them outside that fit, it misses the free energy's thermal part by 12% on average (about 13-fold in a rate at 280 °C), and by far more with bulky ligands, so it's shifted to match a like calculated state where there is one. For a bulky precursor that is bonded or reacting on an insulator's layer, that shift instead comes from fits of ours to how tightly its structure is held, made on about 4,000 calculated states. With each face left out in turn, they miss those states' thermal part by 5% on average (about threefold in a rate at 250 °C). They're less sure in the most crowded states, and at a top that is no saddle. On a conductor's layer the same fits are used, and are less sure, since they were made on insulators. They're corrected there by half of their mean miss on the clean face, for that precursor or else for others. Every site is taken to cover 0.2 nm², to match the calculated one, to ignore its neighbours and to trap each molecule that strikes it while it's empty. Desorption follows from that by detailed balance. “At once” marks a constant over kT/h, about 10¹³ s⁻¹, where this theory fails and no spread is given. A reaction's rate is how fast an unreacted site is converted for good, if that were its only reaction. A product can fall back until its by-product leaves, or until a further step uses it up, which is assumed to take a second. Only the time that a site spends unreacted is counted, so a rate can exceed that step's. A layer's group that leaves as a molecule counts as lost only once it's in the gas. An H atom that splits off an arriving molecule on a metal is assumed not to return. The rate includes the wait for a molecule, so it can't exceed the collisions, and methods that all reach that limit may still differ on the barrier. Tunnelling, other conformers and a weakly bound molecule's free gliding are left out, so the spread isn't the whole error. These are single steps on an ideal face, and not rates of growth.", "celsius": [150, 250, 350], "pressures_Pa": {"precursor": 10, "inhibitor": 100, "co-reactant": 100}}, "surfaces": {"TiN(100)": {"is": "bare TiN(100)", "work_function_eV": {"r²SCAN+rVV10": 2.79}}, "Si₃N₄": {"is": "amorphous Si₃N₄ with 4.3 NH₂ and 4.3 NH per nm²", "note": "This is one patch of 1.2 nm² of one glass, whose sites differ from each other and from other patches'. Its top has tetrahedra that share an edge, which may be unusually reactive.", "slab's_band_edges_from_the_vacuum_eV": {"r²SCAN+rVV10": {"highest_filled": -4.53, "lowest_empty": -0.76}, "HSE06-D3(BJ)": {"highest_filled": -5.15, "lowest_empty": -0.75}}}}, "precursor_on_the_clean_surfaces": {"TiN(100)": {"whole_molecule": {"held_by": "2 bonds between its C and the face's Ti and 3 bonds between its O and the face's Ti", "shortest_distances_Å": {"its C to the face's Ti": 2.13, "its O to the face's Ti": 2.13}, "its_most_stretched_bond": "C–O, by 8%", "bader_charge_of_the_bound_molecule_e": -1.15, "binding_energy_eV": {"r²SCAN+rVV10": -1.53, "rev-vdW-DF2": -1.04, "optB88-vdW": -1.26, "spread": "0.49 eV (32%)"}, "vibrations": "calculated", "desorption": {"log10_prefactor_per_second_at_250_C": 19.3, "log10_rate_constant_per_second": {"r²SCAN+rVV10": [1.7, 5.1, 7.4], "rev-vdW-DF2": [7.6, 9.9, 11.4], "optB88-vdW": [5.0, 7.8, 9.6], "spread": [5.9, 4.8, 4.0]}}}, "fastest_reaction_by_r²SCAN+rVV10_at_250_C": {"equation": "Ru(tmm)(CO)₃ → Ru(tmm)(CO)₂* + CO*", "doubts": ["Some of these results are doubtful; see the notes after them."], "sort": "scission of its Ru–CO bond", "lengths_at_its_top_Å": {"Ru–C, parting": 2.74}, "bader_charge_of_the_gas's_atoms_at_its_end_e": -1.15, "barrier_eV": {"r²SCAN+rVV10": 0.76, "rev-vdW-DF2": 0.74, "optB88-vdW": 0.69, "spread": "0.07 eV (9%)"}, "top_eV": {"r²SCAN+rVV10": -0.77, "rev-vdW-DF2": -0.3, "optB88-vdW": -0.57, "spread": "0.47 eV (61%)"}, "reaction_energy_eV": {"r²SCAN+rVV10": -1.75, "rev-vdW-DF2": -1.32, "optB88-vdW": -1.57, "spread": "0.43 eV (25%)"}, "vibrations": "calculated", "log10_prefactor_per_second_at_250_C": 13.1, "notes_on_the_results": {"doubts": ["By r²SCAN+rVV10 at 250 °C its product mostly falls back, so its rate rests on the assumed further step, and would be higher if that is quicker, as when its parts move apart on the metal or one of them desorbs.", "Its reaction energy is that of a lower form of the product, to which no way was calculated."]}}, "other_reactions": [{"equation": "Ru(tmm)(CO)₃ → RuC₇H₆O₃*, with new covalent bonds", "r²SCAN+rVV10": {"reaction_energy_eV": -1.32}, "notes_on_the_results": {"doubts": ["At 250 °C its product mostly falls back."]}}, {"equation": "Ru(tmm)(CO)₃ → C₇H₅O₃Ru* + H*, by C–H scission, with the H going to the face's N", "r²SCAN+rVV10": {"top_eV": 0.39, "reaction_energy_eV": 0.11}, "notes_on_the_results": {"doubts": ["At 250 °C its product mostly falls back."]}}]}, "Si₃N₄": {"whole_molecule": {"held_by": "no bond or hydrogen bond, going by distances", "shortest_distances_Å": {"its H to the face's N": 2.42}, "bader_charge_of_the_bound_molecule_e": -0.03, "binding_energy_eV": {"r²SCAN+rVV10": -0.68, "rev-vdW-DF2": -0.58, "optB88-vdW": -0.78, "HSE06-D3(BJ)": -0.76, "ωB97M-V": -0.72, "spread": "0.20 eV (29%)"}, "vibrations": "calculated", "desorption": {"log10_prefactor_per_second_at_250_C": 17.0, "log10_rate_constant_per_second": {"r²SCAN+rVV10": [10.3, 11.6, 12.4], "rev-vdW-DF2": [11.5, 12.6, "at once"], "optB88-vdW": [9.1, 10.6, 11.7], "HSE06-D3(BJ)": [9.3, 10.8, 11.8], "ωB97M-V": [9.8, 11.2, 12.1], "spread": [2.4, 2.0, null]}}}, "fastest_reaction_by_r²SCAN+rVV10_at_250_C": {"equation": "Ru(tmm)(CO)₃ → Ru(tmm)(CO)₂* + CO", "sort": "loss of its CO to the gas", "lengths_at_its_top_Å": {"Ru–C, parting": 2.59, "Ru–N, forming": 2.79}, "barrier_eV": {"r²SCAN+rVV10": 1.6, "rev-vdW-DF2": 1.56, "optB88-vdW": 1.49, "HSE06-D3(BJ)": 1.6, "ωB97M-V": 1.57, "spread": "0.11 eV (7%)"}, "top_eV": {"r²SCAN+rVV10": 0.92, "rev-vdW-DF2": 0.98, "optB88-vdW": 0.71, "HSE06-D3(BJ)": 0.84, "ωB97M-V": 0.85, "spread": "0.27 eV (29%)"}, "reaction_energy_with_the_by_product_in_the_gas_eV": {"r²SCAN+rVV10": 0.4, "rev-vdW-DF2": 0.5, "optB88-vdW": 0.27, "HSE06-D3(BJ)": 0.17, "ωB97M-V": 0.06, "spread": "0.44 eV (110%)"}, "desorption_barrier_of_the_by_product_eV": {"r²SCAN+rVV10": 0.23, "rev-vdW-DF2": 0.2, "optB88-vdW": 0.27, "HSE06-D3(BJ)": 0.23, "ωB97M-V": 0.22, "spread": "0.07 eV (30%)"}, "vibrations": "calculated", "log10_prefactor_per_second_at_250_C": 13.0}, "other_reactions": [{"equation": "N–H* + Ru(tmm)(CO)₃ → N–Ru(CO)₃(tmm·H)*", "doubts": ["Some of these results are doubtful; see the notes after them."], "r²SCAN+rVV10": {"reaction_energy_eV": -0.41}, "notes_on_the_results": {"doubts": ["At 250 °C its product mostly falls back.", "Its saddle is very loose, or another motion's.", "Its reaction energy is that of a lower form of the product, to which no way was calculated."]}}, {"equation": "Ru(tmm)(CO)₃ → RuC₇H₆O₃(NH₂)*, with what it took from the face in brackets", "r²SCAN+rVV10": {"top_eV": 0.96, "reaction_energy_eV": -0.61}}]}}, "inhibitor_on_the_clean_surfaces": {"TiN(100)": {"whole_molecule": {"held_by": "1 bond between its S and the face's Ti", "shortest_distances_Å": {"its S to the face's Ti": 2.68}, "bader_charge_of_the_bound_molecule_e": -0.03, "binding_energy_eV": {"r²SCAN+rVV10": -1.07, "rev-vdW-DF2": -0.94, "optB88-vdW": -1.06, "spread": "0.13 eV (12%)"}, "vibrations": "calculated", "desorption": {"log10_prefactor_per_second_at_250_C": 16.8, "log10_rate_constant_per_second": {"r²SCAN+rVV10": [5.2, 7.4, 8.9], "rev-vdW-DF2": [6.7, 8.7, 9.9], "optB88-vdW": [5.3, 7.5, 9.0], "spread": [1.5, 1.3, 1.0]}}}, "fastest_reaction_by_r²SCAN+rVV10_at_250_C": {"equation": "Et₂S → C₂H₅S* + C₂H₅*", "doubts": ["Some of these results are doubtful; see the notes after them."], "sort": "scission of its C–S bond", "lengths_at_its_top_Å": {"C–S, parting": 2.55}, "bader_charge_of_the_gas's_atoms_at_its_end_e": -1.12, "barrier_eV": {"r²SCAN+rVV10": 1.08, "rev-vdW-DF2": 1.16, "optB88-vdW": 1.1, "spread": "0.08 eV (7%)"}, "top_eV": {"r²SCAN+rVV10": 0.01, "rev-vdW-DF2": 0.22, "optB88-vdW": 0.04, "spread": "0.21 eV"}, "reaction_energy_eV": {"r²SCAN+rVV10": -1.66, "rev-vdW-DF2": -1.25, "optB88-vdW": -1.5, "spread": "0.41 eV (25%)"}, "vibrations": "calculated", "log10_prefactor_per_second_at_250_C": 14.3, "notes_on_the_results": {"doubts": ["Its reaction energy is that of a lower form of the product, to which no way was calculated."]}}, "log10_rate_of_the_fastest_reaction_per_site_per_second": {"r²SCAN+rVV10": [2.0, 2.5, 1.9], "rev-vdW-DF2": [-0.1, 0.2, -1.4], "optB88-vdW": [1.8, 2.2, 0.6], "spread": [2.1, 2.3, 3.3]}, "other_reactions": [{"equation": "Et₂S → C₄H₉S* + H*, by C–H scission, with the H going to the face's N", "r²SCAN+rVV10": {"reaction_energy_eV": 0.0}, "notes_on_the_results": {"doubts": ["At 250 °C its product mostly falls back."]}}, {"equation": "Et₂S → C₄H₉S* + H*, by C–H scission, on the face's metal atoms", "r²SCAN+rVV10": {"top_eV": 0.57, "reaction_energy_eV": -0.63}}]}, "Si₃N₄": {"whole_molecule": {"held_by": "1 hydrogen bond between its S and the face's H", "shortest_distances_Å": {"its S to the face's H": 2.45}, "bader_charge_of_the_bound_molecule_e": 0.01, "binding_energy_eV": {"r²SCAN+rVV10": -0.66, "rev-vdW-DF2": -0.59, "optB88-vdW": -0.77, "HSE06-D3(BJ)": -0.75, "ωB97M-V": -0.71, "spread": "0.18 eV (27%)"}, "vibrations": "calculated", "desorption": {"log10_prefactor_per_second_at_250_C": 16.3, "log10_rate_constant_per_second": {"r²SCAN+rVV10": [9.7, 10.9, 11.8], "rev-vdW-DF2": [10.5, 11.6, 12.4], "optB88-vdW": [8.4, 10.0, 11.0], "HSE06-D3(BJ)": [8.7, 10.1, 11.1], "ωB97M-V": [9.1, 10.5, 11.4], "spread": [2.1, 1.6, 1.4]}}}, "reactions": "None was found, of the sorts that are searched."}}, "inhibitor_layers": {"TiN(100)": {"form": "a layer of C₂H₅S and C₂H₅ from Et₂S, held by S–Ti bonds (Et₂S → C₂H₅S* + C₂H₅*)", "doubts": ["Some of these results are doubtful; see the notes after them."], "molecules_in_the_cell": 4, "molecules_per_nm2": 2.2, "height_Å": 4.5, "bonds_to_the_face_of_its_largest_fragment": {"S–Ti": {"for_each_molecule": 1.5, "mean_Å": 2.55}}, "share_of_the_face_hidden_from_above": 0.86, "widest_opening_from_above_Å": 1.8, "widest_opening_with_one_missing_Å": 4.2, "energy_of_adding_the_first_eV": {"r²SCAN+rVV10": -1.61, "rev-vdW-DF2": -1.19, "optB88-vdW": -1.43, "spread": "0.42 eV (26%)"}, "loss_by_heat": {"equation": "C₂H₅S* → C₂H₅* + S*", "doubts": ["Some of these results are doubtful; see the notes after them."], "top_eV": {"r²SCAN+rVV10": 1.59, "rev-vdW-DF2": 1.7, "optB88-vdW": 1.6, "spread": "0.11 eV (7%)"}, "reaction_energy_eV": {"r²SCAN+rVV10": 0.56, "rev-vdW-DF2": 0.79, "optB88-vdW": 0.66, "spread": "0.23 eV (41%)"}, "vibrations": "calculated and estimated", "log10_rate_of_crossing_its_top_per_molecule_per_second": {"r²SCAN+rVV10": [-5.0, -1.5, 1.0], "rev-vdW-DF2": [-6.3, -2.5, 0.1], "optB88-vdW": [-5.2, -1.6, 0.8], "spread": [1.3, 1.0, 0.9]}, "notes_on_the_results": {"doubts": ["By r²SCAN+rVV10 at 250 °C its product mostly falls back, so its rate of crossing is an upper limit on its decomposing by this path.", "In C₂H₅S* → C₂H₅* + S* nothing was followed to the gas. Its products lie where the path ended, which may be far above their lowest places. So the molecule may decompose nearly as fast as it crosses that top."]}}, "loss_by_H₂": {"equation": "C₂H₅S* + H₂ → C₂H₆S + H*", "top_eV": {"r²SCAN+rVV10": 0.43, "rev-vdW-DF2": 0.48, "optB88-vdW": 0.51, "spread": "0.08 eV (19%)"}, "note": "In r²SCAN+rVV10 its top is crossed far faster than this, and the rate is set by the escape of what leaves.", "reaction_energy_with_the_by_product_adsorbed_eV": {"r²SCAN+rVV10": 0.4, "rev-vdW-DF2": 0.49, "optB88-vdW": 0.48, "spread": "0.09 eV (22%)"}, "reaction_energy_with_the_by_product_in_the_gas_eV": {"r²SCAN+rVV10": 1.62, "rev-vdW-DF2": 1.6, "optB88-vdW": 1.73, "spread": "0.13 eV (8%)"}, "vibrations": "calculated", "log10_rate_per_molecule_per_second": {"r²SCAN+rVV10": [-10.7, -7.1, -4.7], "rev-vdW-DF2": [-10.4, -6.9, -4.5], "optB88-vdW": [-12.0, -8.2, -5.6], "spread": [1.6, 1.3, 1.1]}}, "notes_on_the_results": {"doubts": ["The program warned of the cell with 5 molecules (density in vacuum)."]}}, "Si₃N₄": {"no_layer": "No layer was built, since by r²SCAN+rVV10 the whole molecule leaves within a second even at 100 °C, and no reaction that was found would leave a lasting product within an hour at 1 kPa and up to 400 °C."}}, "precursor_on_a_full_layer": {"TiN(100)": {"note": "These take the layer as given, though r²SCAN+rVV10 doesn't show it to stay at 350 °C.", "not_searched": ["The clean face's reaction Ru(tmm)(CO)₃ → C₇H₅O₃Ru* + H*, by C–H scission, with the H going to the face's N wasn't searched here.", "The clean face's reaction Ru(tmm)(CO)₃ → RuC₇H₆O₃*, with new covalent bonds wasn't searched here."], "whole_molecule": {"held_by": "bonding of its O to the face's Ti", "shortest_distances_Å": {"its O to the face's Ti": 2.27}, "height_of_its_Ru_above_the_undisturbed_layer's_highest_heavy_atom_Å": 0.9, "bader_charge_of_the_bound_molecule_e": -0.05, "binding_energy_eV": {"r²SCAN+rVV10": -0.92, "rev-vdW-DF2": -0.78, "optB88-vdW": -1.04, "spread": "0.26 eV (28%)"}, "vibrations": "estimated", "desorption": {"log10_prefactor_per_second_at_250_C": 17.6, "log10_rate_constant_per_second": {"r²SCAN+rVV10": [7.5, 9.5, 10.8], "rev-vdW-DF2": [9.1, 10.7, 11.8], "optB88-vdW": [6.0, 8.2, 9.7], "spread": [3.1, 2.5, 2.1]}}}, "log10_rate_of_the_fastest_reaction_per_site_per_second": {"r²SCAN+rVV10": [-12.8, -10.8, -9.4], "rev-vdW-DF2": [-14.6, -12.2, -10.6], "optB88-vdW": [-10.4, -8.9, -7.7], "spread": [4.2, 3.3, 2.9]}, "other_reactions": [{"equation": "Ru(tmm)(CO)₃ → Ru(tmm)(CO)₂* + CO*", "doubts": ["Its way in between the inhibitors wasn't followed all the way from the gas, and may have a higher point.", "Some of these results are doubtful; see the notes after them."], "notes_on_the_results": {"doubts": ["At 250 °C its product mostly falls back.", "Its saddle wasn't followed down to the reactants and the products.", "Other bonds changed too, or an inhibitor was pushed up, and the energies include that."]}}]}}, "comparison": {"about": "These are calculated steps on ideal slabs, and no forecast of whether or where a film grows, even where the methods agree. A rule that we built on such steps called 22 of 50 published cases of selective deposition rightly (44%), where always saying “no selectivity” gets 25. What follows comes from the same states as the rates above. The precursor's uptake is how often an empty site gains it for at least a second. Where the bound molecule stays that long, every collision is assumed to count, less any that a calculated saddle before that state turns back. Otherwise it's the collisions times the chance of its likeliest reaction that leaves its central atom there. It has a range where a product can fall back or carry that atom off, or where the whole molecule, if it ignored its neighbours, would fill most sites but leaves within a second, as the further step that uses that state up takes a second or no time. Where r²SCAN+rVV10 has a by-product leave within that second, its calculated exit is the further step, and gives no range. By our own criterion the inhibitor stays where a lone molecule takes the layer's form within 100 s at 100 Pa, and then can't return to the gas within a second. A form that loses an H to a metal, or an acidic one to a bare metallic nitride's N or a metal's adsorbed O (whose hop to the metal is assumed), stays instead unless it's over 0.2 eV uphill in free energy, with that H adsorbed or gone as H₂ at 0.1 Pa, and always where we lack the H's energy. The layer is then taken to be complete, unless heat removes one of its molecules, or takes one over the top of a scission on a metal (other than a β hydrogen's), within a second, which may only thin it, and the precursor then has no rate. Nor has it where a form that wouldn't last crosses such a top, or loses one of two fragments other than H, sooner than it returns to the gas. Otherwise, where no form stays the surface is taken to be clean, though a few molecules may still break there, and where only another form does, whose layer wasn't calculated, the precursor has no rate. A layer is full by our own cut-off on what a further molecule gains, and a missing molecule's site is as it was before the inhibitor came. Further bonds, cross-links and reactions of a molecule's leftover ligands are left out, and only a few sorts of loss were searched. A form that has given off a by-product is assumed not to return, though on a hydroxylated oxide it might, by taking a neighbouring OH's proton.", "the_inhibitor's_fate": {"TiN(100)": {"r²SCAN+rVV10": ["stays", "stays", "stays in another form"], "rev-vdW-DF2": ["stays", "stays but may not fill its layer", "doesn't stay but may leave fragments"], "optB88-vdW": ["stays", "stays", "stays in another form"]}, "Si₃N₄": {"r²SCAN+rVV10": ["doesn't stay", "doesn't stay", "doesn't stay"], "rev-vdW-DF2": ["doesn't stay", "doesn't stay", "doesn't stay"], "optB88-vdW": ["doesn't stay", "doesn't stay", "doesn't stay"], "HSE06-D3(BJ)": ["doesn't stay", "doesn't stay", "doesn't stay"], "ωB97M-V": ["doesn't stay", "doesn't stay", "doesn't stay"]}}, "log10_of_the_precursor's_uptake_on_TiN(100)_over_that_on_Si₃N₄": {"without the inhibitor": {"r²SCAN+rVV10": ["9.8 to 14.6", "7.6 to 13.8", "4.3 to 12.1"], "rev-vdW-DF2": ["6.8 to 14.6", "3.6 to 12.0", "0.9 to 9.7"], "optB88-vdW": ["6.6 to 12.8", "3.6 to 11.2", "0.9 to 9.0"], "spread": [3.2, 4.0, 3.4]}}, "at_250_C": {"the inhibitor": "By r²SCAN+rVV10, on TiN(100) the inhibitor stays, and on Si₃N₄ it doesn't stay. On TiN(100) heat breaks up a better-held molecule of the layer in very roughly 10^1 s (C₂H₅S* → C₂H₅* + S*, +0.6 eV), though its fragments may rejoin. What that leaves can differ from the calculated gap.", "without the inhibitor": "By r²SCAN+rVV10, on TiN(100) the precursor is taken up by reacting (Ru(tmm)(CO)₃ → Ru(tmm)(CO)₂* + CO*), at about 10^3 s⁻¹, or at about 10^4 s⁻¹ if the product of another path (Ru(tmm)(CO)₃ → RuC₇H₆O₃*, with new covalent bonds), which can fall back, is used up at once. On Si₃N₄ the precursor is taken up by reacting (Ru(tmm)(CO)₃ → Ru(tmm)(CO)₂* + CO), at about 10^-10 s⁻¹, or at about 10^-5 s⁻¹ if the product of another path (N–H* + Ru(tmm)(CO)₃ → N–Ru(CO)₃(tmm·H)*), which can fall back, is used up at once. Its calculated uptake is at least tenfold faster on TiN(100) by all 3 methods."}}, "run_times": {"about": "Measured hours of all the calculations that this pair draws on, most of which other records share. A card is a GPU.", "programs": ["dft", "dft", "PET-MAD-S 1.6.0", "dft-python", "simple-dftd3 1.7"], "r²SCAN+rVV10": {"core_hours": 2405.32}, "rev-vdW-DF2": {"core_hours": 176.02}, "optB88-vdW": {"core_hours": 221.76}, "HSE06-D3(BJ)": {"core_hours": 1.86, "card_hours": 0.07}, "ωB97M-V": {"core_hours": 2.6, "card_hours": 0.12}, "searches, and other runs": {"core_hours": 792.66, "card_hours": 0.2}}}